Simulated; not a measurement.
{"formula": "Cs3Al2Sb3", "space_group": "P2_1/m", "property": "point defect", "of": {"defect": "Al on Sb's site", "site": ["Sb", "2e", 0.3171, 0.25, 0.4629]}, "method": {"name": "r²SCAN+rVV10 supercell at one k-point, searched from several starting structures in PBEsol, corrected for its size, and set against HSE06's band edges", "program": "VASP 6.6.1, with our DFT code for the band edges and the permittivity, and pydefect 0.10.1 for the correction"}, "notes": ["Charges from +2 to −2 were calculated, in a supercell of 48 atoms whose images lie 10.7 Å apart. There, at one mean-value k-point, away from Γ, VASP relaxed 16 defect structures with PBEsol, and then, with r²SCAN+rVV10, the best at each charge that the defect held. A relaxation stops, often at its first step in the second functional, once it is predicted to gain under 4 meV more in the first or 8 meV in the second, and that gain is counted. One that runs out of steps may have up to 50 meV left. The size correction (after Kumagai and Oba) uses a static permittivity of 9.7 to 15.3 by axis. Of three sites it is on the one that is lowest at a charge of −2, by 0.46 and 0.49 eV in PBEsol. Its other charges were started only there, and on another site its levels may differ.", "The remaining notes are on the crystal's structure and ground state.", "Without spin–orbit coupling, a narrow gap in r²SCAN+rVV10 of a compound of Sb, Te, Hg or Tl can be too wide as well as too narrow."], "caution": "Some of these results are doubtful; see the notes after them.", "structure": {"cell": {"a": 8.562, "b": 6.374, "c": 11.609, "beta": 109.52}, "sites": [["Cs", "2e", 0.0352, 0.25, 0.1455], ["Cs", "2e", 0.3499, 0.25, 0.9416], ["Cs", "2e", 0.9632, 0.25, 0.5973], ["Al", "4f", 0.4886, 0.4992, 0.3476], ["Sb", "2e", 0.3171, 0.25, 0.4629], ["Sb", "2e", 0.6812, 0.25, 0.2682], ["Sb", "2e", 0.718, 0.25, 0.8219]], "relaxed_in": "r²SCAN+rVV10", "starting_structure": "a guess, made by putting other elements into another crystal's structure, and relaxing or resizing it with learned potentials"}, "values": {"host_band_gap_eV": 1.26, "stable_charges": [2, 1, 0, -1], "transition_levels": [{"charges": "+2/+1", "above_valence_band_eV": 0.24, "below_conduction_band_eV": 1.02}, {"charges": "+1/0", "above_valence_band_eV": 0.46, "below_conduction_band_eV": 0.8}, {"charges": "0/-1", "above_valence_band_eV": 0.94, "below_conduction_band_eV": 0.32}], "formation_energy_with_fermi_level_at_valence_band_top_eV": {"+2": 0.61, "+1": 0.85, "0": 1.31, "-1": 2.25, "-2": 3.52}, "formation_energy_with_fermi_level_in_mid_gap_eV": 1.31, "growth_for_these_energies": {"favours_the_defect": "most", "chemical_potentials_from_elements_at_0_K_eV": {"Al": 0.0, "Sb": -0.95}, "in_equilibrium_with": ["elemental Al", "solid Cs₆AlSb₃"]}, "opposite_growth": {"chemical_potentials_from_elements_at_0_K_eV": {"Al": -0.44, "Sb": -0.11}, "in_equilibrium_with": ["solid CsSb from the Materials Project", "solid CsAlSb₄ (structure by analogy)"], "adds_to_formation_energy_eV": 1.27}, "unpaired_electrons": {"+2": 0, "+1": 1, "0": 0, "-1": 1}, "capture_of_a_carrier": {"charge_before": 1, "captures": "electron", "zero_phonon_line_eV": 0.8, "relaxation_energy_eV": 0.43, "mean_phonon_energy_meV": 18, "huang_rhys_factor": 23.5, "classical_barrier_to_nonradiative_capture_eV": 0.08, "emission_peak_if_radiative_eV": 0.36, "emission_width_at_300_K_eV": 0.36}}, "ground_state": {"method": "r²SCAN+rVV10", "program": "our DFT code", "energy_above_hull_meV_per_atom": 0, "magnetic_order": "none"}, "notes_on_the_results": {"notes": ["Aligned by the mean electrostatic potential, HSE06's valence-band top lies 0.21 eV below r²SCAN+rVV10's, and its conduction-band bottom 0.07 eV above r²SCAN+rVV10's, whose gap is 0.98 eV with the supercell's settings. These values leave out spin–orbit coupling, which narrows the ground state's gap by 0.02 eV. Unless it is said below, a deep level stays put while those edges move, so its depth changes by that edge's shift.", "At a charge of −1, with one unpaired electron and 40% of the atoms' spin on one Al, it has 4 Al at 2.63 Å and 2 Cs at 3.66 to 3.86 Å, where Sb had 4 Al at 2.78 Å and 2 Cs at 3.67 to 3.84 Å. At a charge of 0, it has 4 Al at 2.58 to 2.70 Å, where Sb had 4 Al at 2.78 Å and 2 Cs at 3.67 to 3.84 Å (of which 2 Cs are now 3.91 to 4.09 Å away), and lies 0.6 Å off the site. At a charge of +1, with one unpaired electron and 52% of the atoms' spin on one Al and one Sb, it has 4 Al at 2.61 to 2.76 Å and 1 Sb at 3.06 Å, where Sb had 4 Al at 2.78 Å and 2 Cs at 3.67 to 3.84 Å (of which 2 Cs are now 4.01 to 4.21 Å away), and lies 0.7 Å off the site. At a charge of +2, it has 4 Al at 2.68 Å and 2 Sb at 3.15 to 3.18 Å, where Sb had 4 Al at 2.78 Å and 2 Cs at 3.67 to 3.84 Å (of which 2 Cs are now 4.39 to 4.61 Å away), and lies 1.1 Å off the site.", "At a charge of +1 the defect can capture an electron from the conduction-band bottom, which frees 0.80 eV. The atoms then move, by 6.1 amu^½ Å in mass-weighted distance, and give 0.43 eV to phonons, so the emission peaks at 0.36 eV. Of that relaxation, 0.08 eV is the correction for the cell's size, mostly for the ions' polarisation beyond it. The motion and its forces are only those within the cell. By the forces that set off that motion, the phonons' mean energy is 18 meV, and so the Huang–Rhys factor is 23. That makes the band 0.21 eV wide at half its height in the cold, and 0.36 eV at 300 K. The two states' parabolas cross 0.08 eV up, which is the classical barrier to capture without light. Any error in HSE06's gap passes into these energies. Stiff modes rule the phonons' mean energy, so the Huang–Rhys factor is a lower bound. In our tests in GaN, this method's emission peaks were 0.15 to 0.9 eV too low.", "That near the valence-band top, and at so high a charge, (+2/+1) may not lie in the gap at all, given the error of the correction for the cell's size.", "The charge +1 is stable by only 0.11 eV, which is within this method's error, so it may not be stable at all. Only the nearest neighbours are listed, so longer bonds may be left out."], "on_the_method": {"known_error": "This sort of defect wasn't checked systematically, but donors' levels deeper than 0.1 eV were 0.4 eV from measured ones on average, and anion vacancies' 0.6 eV; formation energies were 0.5 eV off for Schottky and Frenkel pairs, nearly all in halides, and a like calculation of neutral oxygen vacancies was 0.8 eV off."}}, "run_times": {"this_property": ["Our DFT code, r²SCAN single point (16 atoms, 18 k-points): 5 s on 4 vCPUs (AMD EPYC).", "Our DFT code, r²SCAN single point (16 atoms, 72 k-points): 6 s on 16 vCPUs (AMD EPYC).", "Our DFT code, r²SCAN single point with band energies, 2 runs (16 atoms, 18 k-points): 6 s (bands at 27 k-points) and 8 s (bands at 56 k-points) on 16 vCPUs (AMD EPYC).", "Our DFT code, r²SCAN single point with band energies (16 atoms, 36 k-points, bands at 4 k-points): 10 s on 4 vCPUs (AMD EPYC).", "Our DFT code, HSE06 single point with band energies (16 atoms, 24 k-points, bands at 4 k-points): 1.8 min on 32 vCPUs (AMD EPYC).", "Our DFT code, r²SCAN DFPT Γ-point phonons, permittivity and Born charges with their ground state (16 atoms, 36 k-points, further k-points of its own for the field's response): 71 s on 16 vCPUs (AMD EPYC).", "pydefect, finite-size charge corrections, 24 runs: 1 to 3 s each on 4 vCPUs (AMD EPYC), summing to 48 s.", "Its runs, timed or not, include those on the perfect crystal, and any on an element, but not those behind its hull of competing phases."]}}